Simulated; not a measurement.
{"formula": "Sc3ZrC2S2", "space_group": "P3m1", "property": "optical response and colour of a metal", "method": {"name": "r²SCAN", "program": "dft", "known_error": "In our tests on 21 metals, its reflectance near 633 nm missed the measured one by 4 percentage points in the median, but by 19 to 28 in copper, TiN and AuAl₂, and in an earlier test by 38 in VN."}, "notes": ["The spectrum is that of independent particles, without local fields or spin–orbit coupling. The free electrons' damping isn't calculated, but taken as 0.1 eV. The transitions between bands are smeared by 0.1 eV, and their lifetimes, which would smooth peaks and dips, are left out.", "A reflectance is a flat surface's at normal incidence, and the colour is that of its mirror reflection in daylight. They and ε are means over polarisations. The film is free-standing and has that mean ε, and the sunlight is AM1.5G. The sphere is far smaller than the wavelength, and a value for a range is a mean over photon energy.", "The lowest plasmon is taken as the first energy at which ε₁ rises through zero with an ε₂ under 2, or under 5 if that zero is sharp. The strongest peak of energy loss can lie far higher."], "structure": {"cell": {"a": 3.441, "c": 11.989}, "sites": [["Sc", "1a", 0, 0, 0], ["Sc", "1a", 0, 0, 0.2911], ["Sc", "1b", "1/3", "2/3", 0.493], ["Zr", "1b", "1/3", "2/3", 0.7932], ["C", "1c", "2/3", "1/3", 0.3944], ["C", "1c", "2/3", "1/3", 0.893], ["S", "1a", 0, 0, 0.6448], ["S", "1b", "1/3", "2/3", 0.1442]], "relaxed_in": "r²SCAN", "starting_structure": "a calculated one from the Open Quantum Materials Database"}, "values": {"unscreened_plasma_energy_of_free_electrons_eV": 3.1, "least_unscreened_plasma_energy_over_polarisations_eV": 0.85, "polarisation_of_plasmon_and_onset": "across c", "lowest_plasmon_eV": 1.1, "interband_onset_eV": 0.44, "width_of_clear_window_above_plasmon_eV": 0.33, "reflectance_percent": {"450 nm": 40, "550 nm": 41, "633 nm": 37, "650 nm": 37}, "permittivity_at_633_nm": {"ε1": 14, "ε2": 7.1}, "interband_ε2": {"0.5 eV": 4.2, "0.75 eV": 4.9, "1 eV": 0.05, "1.25 eV": 0.05, "1.5 eV": 1.6, "2 eV": 7.7, "3 eV": 9.3, "5 eV": 8.2}, "colour_CIELAB": {"L*": 69, "a*": -2, "b*": 1, "C*": 2}, "sunlight_absorbed_by_an_opaque_piece_percent": 62, "daylight_through_a_10_nm_film_percent": 33, "width_of_hyperbolic_range_eV": 0.29, "absorption_of_a_small_sphere_in_water_um2_per_um3": {"400 to 700 nm": 12, "700 to 1350 nm": 6.6}, "mean_interband_ε2_from_800_to_2500_nm": 2.6}, "ground_state": {"method": "r²SCAN", "program": "dft", "energy_above_hull_meV_per_atom": 37, "magnetic_order": "none"}, "notes_on_the_results": {"notes": ["The free electrons' plasma energy is 3.10 eV (3.7 across c and 0.8 along c). The plasmon is given for light polarised across c, where the crystal conducts best. With the transitions between bands, the lowest plasmon lies at 1.10 eV, where that polarisation's ε₁ rises through zero and ε₂, with the free electrons' part, is 1.1. By axis, the lowest plasmons are: 1.10 eV across c and none under 8 eV (a zero at 0.18 eV is too damped) along c.", "Up to 8 eV, the mean ε₂ of the transitions between bands has local peaks of 11 at 0.6 eV, 13 at 2.6 eV and 9.8 at 5.5 eV. For light polarised across c, the ε₂ of the transitions between bands first reaches 1 at 0.44 eV. It stays under 1 from the plasmon up to 1.43 eV, which is a clear window of 0.33 eV.", "At 633 nm, depending on the polarisation, it reflects 34% across c and 43% along c, a contrast of 9 points.", "Between 0.5 and 5 eV, a small sphere of it in water absorbs with its most prominent peak at 0.99 eV, where its cross-section for each volume is 47 μm² per μm³ and ε is −3.6 + 1.5i for the polarisation that absorbs most. The sphere's plasmon needs ε₁ near −3.5 and a small ε₂.", "From 0.3 eV, the lowest energy that is looked at, to 0.59 eV the crystal is hyperbolic: ε₁ is negative for one polarisation and positive for another, and in both larger in size than ε₂. The loss matters least at 0.41 eV, where ε is −64 + 20i across c and 17 + 1.7i along c. Its upper end is set by the positive ε₁, and just beyond it ε is 17 + 18i along c. The next widest such range is from 0.80 to 1.05 eV."]}, "run_times": {"this_property": ["r²SCAN single point with independent-particle optics (8 atoms, 676 k-points, 92 bands, k·p interpolation between the k-points): 71 s on 4 vCPUs (AMD EPYC)."]}}